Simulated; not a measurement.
{"formula": "V5Mo4Cr", "space_group": "P4/mmm", "property": "electric field gradients and quadrupole couplings", "method": {"name": "r²SCAN", "program": "dft", "known_error": "In our tests on 74 crystals, none a known magnet or with a U, 83 quadrupole couplings lay typically 10% from the measured ones, but small ones can be far off, and in four salts with nearly degenerate d orbitals Fe's Mössbauer splittings were mostly 1.6 to 3 times too large."}, "notes": ["The gradients are for atoms at rest. Vzz is the tensor's principal value of largest size. A coupling is the size of eQVzz/h, for the isotope's tabulated quadrupole moment Q (Stone, IAEA, INDC(NDS)-0833, 2021). A site's number counts its element's sites in the structure's order.", "The gradients are those of the magnetic state, whose order, uneven filling of the orbitals or slight distortion can give a site a gradient or an asymmetry that the structure's symmetry forbids. Where it makes a site's atoms differ, the largest is given. An NQR line leaves out the hyperfine field of that order, which would split it.", "The remaining notes are on the crystal's structure and ground state.", "r²SCAN puts the magnetic metals Cr, Fe and Co too low in energy beside many of their compounds, so one that has been made can seem unstable, most of all where that element is among its competing phases.", "r²SCAN can give a metal moments that are too large, or that the real one lacks, and can choose the wrong order."], "caution": "Some of these results are doubtful; see the notes after them.", "structure": {"cell": {"a": 3.038, "c": 15.187}, "sites": [["V", "1a", 0, 0, 0], ["V", "2g", 0, 0, 0.2024], ["V", "2g", 0, 0, 0.4041], ["Mo", "2h", 0.5, 0.5, 0.1011], ["Mo", "2h", 0.5, 0.5, 0.3033], ["Cr", "1d", 0.5, 0.5, 0.5]], "relaxed_in": "r²SCAN", "starting_structure": "a calculated one from the Alexandria database"}, "values": {"sites": {"V1": {"Vzz_1e21_V_per_m2": 0.22, "asymmetry": 0.0, "Vzz_axis": "along c", "isotope": "51V", "quadrupole_coupling_size_MHz": 0.279, "highest_NQR_line_MHz": 0.06}, "V2": {"Vzz_1e21_V_per_m2": 0.09, "asymmetry": 0.0, "Vzz_axis": "along c", "isotope": "51V", "quadrupole_coupling_size_MHz": 0.11, "highest_NQR_line_MHz": 0.023}, "V3": {"Vzz_1e21_V_per_m2": -0.11, "asymmetry": 0.0, "Vzz_axis": "along c", "isotope": "51V", "quadrupole_coupling_size_MHz": 0.142, "highest_NQR_line_MHz": 0.03}, "Mo1": {"Vzz_1e21_V_per_m2": 0.11, "asymmetry": 0.0, "isotope": "95Mo", "quadrupole_coupling_size_MHz": 0.056, "highest_NQR_line_MHz": 0.017}, "Mo2": {"Vzz_1e21_V_per_m2": null}, "Cr": {"Vzz_1e21_V_per_m2": -1.25, "asymmetry": 0.0, "isotope": "53Cr", "quadrupole_coupling_size_MHz": 4.54, "highest_NQR_line_MHz": 2.27}}}, "ground_state": {"method": "r²SCAN", "program": "dft", "energy_above_hull_meV_per_atom": 28, "magnetic_order": "ferrimagnetic", "kind_of_order_is_decided_in_this_method": false}, "notes_on_the_results": {"notes": ["In 10²¹ V/m², Vzz comes out as −0.26 (asymmetry 0.00) at Mo2. That isn't given as a value, since it changes much with the k-points.", "At V1, a coarser mesh of k-points changes the gradient by 8%.", "At V3, a coarser mesh of k-points changes the gradient by 10%.", "By Löwdin's projections, V1's d orbitals hold 3.92 electrons, and dxy + dx²−y² − (dxz + dyz)/2 − dz² is +0.01, with z along the axis of Vzz; V2's d orbitals hold 3.93 electrons, and dxy + dx²−y² − (dxz + dyz)/2 − dz² is 0.00, with z along the axis of Vzz; V3's d orbitals hold 3.91 electrons, and dxy + dx²−y² − (dxz + dyz)/2 − dz² is 0.00, with z along the axis of Vzz. These counts move charge from anions to cations, so they compare only between sites with like neighbours, and to about 0.03 electron. A positive imbalance makes Vzz more positive, but uneven p orbitals, which aren't counted, often outweigh it.", "At Mo1 and Cr, a coarser mesh of k-points may change the gradient by up to a quarter, or by 0.04 × 10²¹ V/m² where it is small.", "The remaining notes are on the crystal's structure and ground state.", "The magnetic order is undecided, since the lowest states are too close to rank with confidence."]}, "run_times": {"this_property": ["r²SCAN single point with electric field gradients, 2 runs (10 atoms, spin-polarised): 71 s (1,350 k-points) and 1.7 min (2,888 k-points) on 16 vCPUs (AMD EPYC).", "r²SCAN single point (10 atoms, 676 k-points, spin-polarised): 30 s on 16 vCPUs (AMD EPYC).", "Together these used 54 vCPU-minutes."]}}